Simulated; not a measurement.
{"material": "amorphous Zr₀.₇La₀.₃O₁.₁₃N₀.₄₈ on monolayer MoS₂", "family": "amorphous insulators on monolayer channels", "design": {"channel": "MoS2", "host": "Zr", "guest": "La", "share": 0.3, "nitrogen": 0.3}, "what": "one periodic stack of amorphous Zr₀.₇La₀.₃O₁.₁₃N₀.₄₈ and monolayer MoS₂, with two interfaces", "formula": "La12Mo12Zr28H8N20O48S24", "method": "A stack is periodic, with one perfect trigonal prismatic sheet of 12 formula units between the two faces of a film of the insulator. The film was melted and quenched alone by the learned potential PET-MAD, with every mass set to 25 u, and four hydrogens on each face, which extra anions balance (two H₂O in an oxide). Restraints kept it within 21 Å, the anions apart, and each hydrogen on an anion near its face. That potential, with D3's dispersion, laid the sheet on the film and set the stack's height. Then r²SCAN+rVV10 relaxed its atoms for up to about eight steps at Γ, and r²SCAN at one other k-point lined up the sheet and the film's middle by the potentials at their atoms. The insulator's edges are medians over 6 cells of the glass alone, which PET-MAD quenched and r²SCAN relaxed. They are from PBE0 with 1/ε∞ of exact exchange, in one snapshot of PET-MAD's zero-point and 300 K vibrations. The sheet is cut from the 2H crystal, as r²SCAN+rVV10 relaxes that. Its edges are the free sheet's in HSE06, each moved as spin–orbit coupling moves r²SCAN's. The code is our DFT code, but for the crystal, the spin–orbit shifts and the glass's ε∞, which are VASP's.", "check_against_measurements": {"summary": "This method failed its check, against 20 barriers for holes by photoemission on MoS₂ and WS₂ of one or more layers. A change of insulator was 1.31 eV off (root mean square), where 0.5 was allowed and predicting no change gives 1.28. The values were 1.0 eV off, and the worst, one each of TiO₂ and ZnO, 2.5 eV. Three changes of channel on silica were 0.95 eV off, against 0.57. Six conduction edges by internal photoemission were from 0.4 eV too low to 1.4 eV too high. These figures are from before hydrogen was tethered to the anions in the melt. The channel's gap, which the barrier for electrons subtracts, is unchecked, as are the density, the permittivity and the bonds.", "properties": {}}, "caveats": ["The barriers rest on the dipoles of the film's faces, which the potential and the assumed amount of hydrogen set, and the standard errors leave that out. The potential feels no long-range field, and nothing keeps a film unpolarised. So a stack's barriers are for the film's middle, between faces whose own can differ by 2 eV. An insulator that is grown on a sheet may meet it quite differently, and its screening of the sheet's gap isn't included.", "A stack has a gap if r²SCAN gives it over 0.3 eV at its one k-point. The others are averaged in, and the mean is unsound if they are the majority.", "By our own rule, a cell is partly crystallised if its cations' strongest Bragg peak is over half a perfect crystal's. Glassy ones have 0.15 to 0.4 of it, and some lie between.", "The hybrid's gaps of these glasses can miss those of real films by about 2 eV either way. Silica's is 9.9 eV against a measured 8.9 (Afanas'ev and Stesmans, 2000).", "The quick quench leaves defects in some films, such as molecules of water, or silicon with under four anions."], "against_photoemission": "This very pair wasn't compared. In the check's ZrO₂ on monolayer MoS₂, the barrier for holes is 1.51 eV below one group's measured value. In the check's ZrO₂ on multilayer MoS₂, the barrier for holes is 0.23 eV above one group's measured value. Those two groups' measurements conflict by about 1.7 eV, once the calculated change with thickness is allowed for. Nitrogen moves the valence edge, and this design may miss by another amount.", "this_stack": {"electron_barrier_ev": 2.687, "hole_barrier_ev": -0.893, "r2scan_gap_at_one_k_point_ev": 0.64}, "mean_of_all_stacks": {"electron_barrier_ev": 2.581, "hole_barrier_ev": -0.789, "percent_with_a_gap": 93.75}, "partly_crystallised": false, "strongest_bragg_peak_of_the_cations": 0.283, "closest_pair_across_without_hydrogen": {"atoms": "S–O", "angstrom": 2.92}, "hydrogens_on_no_anion": 0, "oxygens_with_two_or_more_hydrogens": 0, "quench_ps": 14.4, "structure_from_learned_potential": {"lattice_angstrom": [[11.0, 0.0, 0.0], [-5.5, 9.526, 0.0], [0.0, 0.0, 25.137]], "sites_fractional": [["Mo", 0.1701, 0.6831, 0.0798], ["S", 0.8368, 0.3481, 0.0168], ["S", 0.8373, 0.3503, 0.14], ["Mo", 0.3368, 0.0147, 0.0817], ["S", 0.0051, 0.6844, 0.0175], ["S", 0.002, 0.6795, 0.1413], ["Mo", 0.1703, 0.1835, 0.0811], ["S", 0.8378, 0.8505, 0.0175], ["S", 0.8351, 0.8493, 0.142], ["Mo", 0.3377, 0.5163, 0.08], ["S", 0.004, 0.181, 0.0181], ["S", 0.003, 0.1827, 0.142], ["Mo", 0.5034, 0.8498, 0.0801], ["S", 0.1709, 0.5167, 0.0181], ["S", 0.1695, 0.5156, 0.1413], ["Mo", 0.5029, 0.3498, 0.0795], ["S", 0.1701, 0.0159, 0.0215], ["S", 0.1688, 0.0158, 0.1433], ["Mo", 0.6705, 0.6863, 0.0788], ["S", 0.3357, 0.3478, 0.0178], ["S", 0.3376, 0.35, 0.1422], ["Mo", 0.8359, 0.0148, 0.08], ["S", 0.5026, 0.6839, 0.0177], ["S", 0.5043, 0.6843, 0.1422], ["Mo", 0.6708, 0.1816, 0.0794], ["S", 0.3364, 0.8502, 0.0184], ["S", 0.3364, 0.8475, 0.1422], ["Mo", 0.8376, 0.5166, 0.0781], ["S", 0.5019, 0.1812, 0.019], ["S", 0.5051, 0.1839, 0.142], ["Mo", 0.001, 0.8473, 0.0808], ["S", 0.6692, 0.517, 0.0169], ["S", 0.6717, 0.5217, 0.1387], ["Mo", 0.0033, 0.3483, 0.0792], ["S", 0.6699, 0.0145, 0.0179], ["S", 0.6701, 0.0168, 0.1418], ["N", 0.4959, 0.6932, 0.783], ["La", 0.0952, 0.2607, 0.5439], ["N", 0.5196, 0.7666, 0.3531], ["O", 0.9449, 0.183, 0.6314], ["Zr", 0.4224, 0.3023, 0.5759], ["O", 0.3347, 0.4397, 0.5392], ["O", 0.0185, 0.6609, 0.6825], ["O", 0.3701, 0.5465, 0.6841], ["Zr", 0.0796, 0.6537, 0.6089], ["La", 0.1258, 0.4079, 0.2686], ["Zr", 0.2071, 0.0464, 0.6383], ["O", 0.0925, 0.9362, 0.9113], ["N", 0.8516, 0.2864, 0.3628], ["La", 0.4026, 0.4915, 0.4456], ["Zr", 0.2887, 0.1031, 0.7641], ["O", 0.1292, 0.0856, 0.7086], ["Zr", 0.7962, 0.9647, 0.6244], ["Zr", 0.8736, 0.4815, 0.3818], ["O", 0.4444, 0.4171, 0.3661], ["N", 0.605, 0.0224, 0.4359], ["Zr", 0.0, 0.2369, 0.3939], ["Zr", 0.8752, 0.4675, 0.7292], ["Zr", 0.8126, 0.2575, 0.6109], ["Zr", 0.7667, 0.2853, 0.2876], ["N", 0.1611, 0.1959, 0.8633], ["O", 0.1278, 0.9153, 0.4592], ["O", 0.3114, 0.867, 0.379], ["O", 0.3916, 0.0912, 0.8332], ["Zr", 0.1006, 0.8299, 0.3876], ["N", 0.6453, 0.047, 0.6233], ["O", 0.467, 0.8286, 0.5293], ["N", 0.7478, 0.2682, 0.5342], ["Zr", 0.697, 0.523, 0.518], ["O", 0.9623, 0.5099, 0.2842], ["Zr", 0.5366, 0.1046, 0.684], ["La", 0.9419, 0.9652, 0.3029], ["O", 0.9759, 0.9282, 0.6295], ["O", 0.3048, 0.9902, 0.7015], ["O", 0.8959, 0.0275, 0.5378], ["La", 0.2988, 0.709, 0.721], ["O", 0.794, 0.3703, 0.7971], ["O", 0.3051, 0.6659, 0.2817], ["Zr", 0.3758, 0.0359, 0.3203], ["O", 0.7719, 0.5827, 0.7353], ["O", 0.9969, 0.8131, 0.2473], ["N", 0.1672, 0.9994, 0.3405], ["N", 0.7182, 0.4442, 0.3308], ["O", 0.2106, 0.12, 0.5454], ["N", 0.9136, 0.6189, 0.5472], ["N", 0.0216, 0.4445, 0.5834], ["O", 0.0655, 0.4695, 0.7306], ["O", 0.3492, 0.6756, 0.4424], ["La", 0.1507, 0.314, 0.6991], ["O", 0.5123, 0.9272, 0.7229], ["O", 0.5874, 0.4897, 0.591], ["O", 0.4017, 0.4933, 0.2663], ["N", 0.0853, 0.2043, 0.3207], ["O", 0.667, 0.0554, 0.815], ["O", 0.9154, 0.7137, 0.3502], ["O", 0.6539, 0.6542, 0.481], ["N", 0.4987, 0.3226, 0.4973], ["O", 0.8875, 0.2401, 0.2477], ["O", 0.5261, 0.2156, 0.7482], ["O", 0.1832, 0.4536, 0.3651], ["O", 0.8246, 0.8906, 0.8051], ["N", 0.2008, 0.2346, 0.4338], ["Zr", 0.0071, 0.9729, 0.8503], ["O", 0.2806, 0.8931, 0.2626], ["O", 0.6818, 0.7986, 0.5794], ["Zr", 0.2803, 0.6595, 0.3643], ["Zr", 0.9311, 0.444, 0.5089], ["Zr", 0.5381, 0.4302, 0.2965], ["N", 0.7739, 0.4409, 0.4542], ["Zr", 0.6148, 0.2006, 0.8196], ["La", 0.9967, 0.8671, 0.5394], ["Zr", 0.4087, 0.8866, 0.4563], ["N", 0.1061, 0.9349, 0.7955], ["O", 0.7466, 0.3119, 0.6776], ["Zr", 0.5142, 0.7055, 0.2777], ["La", 0.9354, 0.8303, 0.724], ["O", 0.0139, 0.3402, 0.4685], ["Zr", 0.6145, 0.221, 0.4691], ["O", 0.2588, 0.265, 0.629], ["O", 0.6838, 0.3969, 0.2369], ["N", 0.8502, 0.0157, 0.3873], ["O", 0.3007, 0.7278, 0.6277], ["O", 0.0843, 0.6322, 0.3975], ["Zr", 0.8541, 0.6134, 0.276], ["Zr", 0.6564, 0.8966, 0.7703], ["N", 0.4358, 0.1406, 0.6183], ["La", 0.316, 0.1054, 0.9139], ["Zr", 0.6634, 0.9874, 0.3594], ["La", 0.5267, 0.5101, 0.7354], ["La", 0.4453, 0.6373, 0.5926], ["La", 0.7059, 0.8946, 0.4874], ["O", 0.68, 0.6485, 0.2749], ["Zr", 0.2942, 0.1287, 0.4684], ["O", 0.7476, 0.8809, 0.6999], ["O", 0.5907, 0.2571, 0.8965], ["O", 0.5879, 0.0938, 0.3099], ["O", 0.4007, 0.2193, 0.2913], ["Zr", 0.4061, 0.9499, 0.5776], ["Zr", 0.2594, 0.2193, 0.3546], ["O", 0.6974, 0.9248, 0.272], ["N", 0.4159, 0.0388, 0.5058], ["O", 0.4098, 0.1425, 0.4017], ["N", 0.1875, 0.8729, 0.5889], ["O", 0.3268, 0.3112, 0.7607], ["H", 0.6649, 0.3805, 0.1993], ["H", 0.2855, 0.8066, 0.2606], ["H", 0.0983, 0.8452, 0.2487], ["H", 0.7167, 0.9949, 0.2449], ["H", 0.2126, 0.2671, 0.8337], ["H", 0.4681, 0.6642, 0.8218], ["H", 0.1326, 0.2453, 0.891], ["H", 0.666, 0.3177, 0.9199]]}, "structure_after_r2scan": {"lattice_angstrom": [[11.0, 0.0, 0.0], [-5.5, 9.526, 0.0], [0.0, 0.0, 25.137]], "sites_fractional": [["Mo", 0.1621, 0.7034, 0.078], ["S", 0.83, 0.3701, 0.0156], ["S", 0.8313, 0.3713, 0.1398], ["Mo", 0.3281, 0.0363, 0.0792], ["S", 0.996, 0.7045, 0.0157], ["S", 0.9954, 0.7015, 0.1398], ["Mo", 0.1639, 0.2056, 0.0792], ["S", 0.8307, 0.8719, 0.0162], ["S", 0.8301, 0.8713, 0.1411], ["Mo", 0.3303, 0.5378, 0.0791], ["S", 0.9972, 0.204, 0.0165], ["S", 0.9973, 0.2051, 0.1412], ["Mo", 0.4969, 0.872, 0.0784], ["S", 0.1638, 0.537, 0.0165], ["S", 0.1624, 0.5372, 0.1409], ["Mo", 0.4957, 0.3719, 0.0788], ["S", 0.1616, 0.0389, 0.0181], ["S", 0.1618, 0.0367, 0.1417], ["Mo", 0.6636, 0.7063, 0.0782], ["S", 0.3298, 0.3716, 0.0166], ["S", 0.3302, 0.3713, 0.1416], ["Mo", 0.8304, 0.038, 0.0789], ["S", 0.496, 0.7047, 0.0166], ["S", 0.4975, 0.7063, 0.1414], ["Mo", 0.6638, 0.2041, 0.0783], ["S", 0.3294, 0.8711, 0.016], ["S", 0.3288, 0.8693, 0.1404], ["Mo", 0.8297, 0.5371, 0.0773], ["S", 0.4947, 0.2042, 0.0174], ["S", 0.4951, 0.2026, 0.1404], ["Mo", 0.9955, 0.8697, 0.0787], ["S", 0.6619, 0.5381, 0.016], ["S", 0.6645, 0.5412, 0.1395], ["Mo", 0.9964, 0.3704, 0.0783], ["S", 0.6642, 0.0379, 0.0162], ["S", 0.6635, 0.0385, 0.141], ["N", 0.4971, 0.6817, 0.7825], ["La", 0.0977, 0.2566, 0.5446], ["N", 0.5229, 0.7623, 0.3521], ["O", 0.9508, 0.1773, 0.6345], ["Zr", 0.4236, 0.294, 0.5769], ["O", 0.3373, 0.4334, 0.5412], ["O", 0.0223, 0.6531, 0.6844], ["O", 0.3695, 0.5333, 0.6836], ["Zr", 0.0814, 0.6474, 0.6099], ["La", 0.1154, 0.4024, 0.2714], ["Zr", 0.2085, 0.0384, 0.64], ["O", 0.0802, 0.8952, 0.9152], ["N", 0.8826, 0.3128, 0.3557], ["La", 0.4027, 0.489, 0.4461], ["Zr", 0.2913, 0.0918, 0.7649], ["O", 0.1306, 0.073, 0.7116], ["Zr", 0.8026, 0.9578, 0.6254], ["Zr", 0.8737, 0.4863, 0.3838], ["O", 0.4479, 0.4155, 0.3657], ["N", 0.6056, 0.0211, 0.4357], ["Zr", 0.0031, 0.2378, 0.3948], ["Zr", 0.88, 0.4602, 0.7309], ["Zr", 0.8166, 0.249, 0.6134], ["Zr", 0.7688, 0.2888, 0.2863], ["N", 0.1706, 0.1657, 0.8715], ["O", 0.1317, 0.9111, 0.4584], ["O", 0.3178, 0.8669, 0.3777], ["O", 0.397, 0.063, 0.831], ["Zr", 0.1089, 0.8304, 0.3863], ["N", 0.6516, 0.0397, 0.6261], ["O", 0.4737, 0.8266, 0.5293], ["N", 0.748, 0.2598, 0.5368], ["Zr", 0.698, 0.52, 0.5189], ["O", 0.9602, 0.5106, 0.2668], ["Zr", 0.5396, 0.095, 0.6847], ["La", 0.9397, 0.9609, 0.3056], ["O", 0.9798, 0.9202, 0.6315], ["O", 0.3078, 0.982, 0.7023], ["O", 0.8976, 0.0242, 0.5411], ["La", 0.301, 0.6919, 0.72], ["O", 0.7993, 0.3629, 0.7994], ["O", 0.307, 0.6627, 0.2807], ["Zr", 0.3834, 0.0416, 0.321], ["O", 0.7735, 0.5718, 0.7368], ["O", 0.9995, 0.8189, 0.2444], ["N", 0.1702, 0.0002, 0.3401], ["N", 0.7272, 0.4478, 0.3281], ["O", 0.2143, 0.1173, 0.5452], ["N", 0.9147, 0.6139, 0.5469], ["N", 0.0209, 0.4368, 0.5851], ["O", 0.071, 0.4617, 0.7323], ["O", 0.349, 0.6721, 0.4423], ["La", 0.1508, 0.3017, 0.701], ["O", 0.5142, 0.9181, 0.7245], ["O", 0.59, 0.4821, 0.5913], ["O", 0.4085, 0.4931, 0.2617], ["N", 0.083, 0.2005, 0.3201], ["O", 0.6786, 0.0482, 0.8152], ["O", 0.9214, 0.7152, 0.3487], ["O", 0.6512, 0.6492, 0.482], ["N", 0.4972, 0.316, 0.4976], ["O", 0.8753, 0.2293, 0.2417], ["O", 0.5285, 0.2087, 0.7494], ["O", 0.1998, 0.452, 0.3654], ["O", 0.8262, 0.8772, 0.807], ["N", 0.2003, 0.2306, 0.4329], ["Zr", 0.0028, 0.9472, 0.8532], ["O", 0.2955, 0.9005, 0.2613], ["O", 0.6868, 0.7915, 0.5806], ["Zr", 0.2856, 0.657, 0.3636], ["Zr", 0.9294, 0.4358, 0.5117], ["Zr", 0.5394, 0.4308, 0.2965], ["N", 0.773, 0.4306, 0.4554], ["Zr", 0.6216, 0.1894, 0.8187], ["La", 0.0023, 0.8635, 0.5395], ["Zr", 0.4099, 0.8824, 0.4569], ["N", 0.11, 0.9226, 0.7992], ["O", 0.7509, 0.3026, 0.6806], ["Zr", 0.5172, 0.7056, 0.2763], ["La", 0.9371, 0.8199, 0.7249], ["O", 0.016, 0.3369, 0.4694], ["Zr", 0.6146, 0.2134, 0.4725], ["O", 0.2619, 0.2527, 0.6317], ["O", 0.673, 0.3914, 0.235], ["N", 0.8497, 0.0187, 0.3885], ["O", 0.302, 0.722, 0.6263], ["O", 0.0879, 0.629, 0.3909], ["Zr", 0.8578, 0.6164, 0.2745], ["Zr", 0.6579, 0.8853, 0.7703], ["N", 0.4378, 0.1311, 0.6187], ["La", 0.309, 0.046, 0.9096], ["Zr", 0.6603, 0.9801, 0.3603], ["La", 0.5282, 0.4961, 0.7364], ["La", 0.4505, 0.6324, 0.5926], ["La", 0.7092, 0.8937, 0.4896], ["O", 0.684, 0.6513, 0.2727], ["Zr", 0.2969, 0.1274, 0.4681], ["O", 0.7501, 0.87, 0.701], ["O", 0.5854, 0.2344, 0.8965], ["O", 0.5959, 0.0984, 0.3123], ["O", 0.4022, 0.2197, 0.2904], ["Zr", 0.4055, 0.9423, 0.5781], ["Zr", 0.2594, 0.2193, 0.3543], ["O", 0.6976, 0.9248, 0.2706], ["N", 0.4133, 0.0309, 0.5061], ["O", 0.4113, 0.1414, 0.4006], ["N", 0.1871, 0.8662, 0.5893], ["O", 0.3281, 0.2984, 0.7642], ["H", 0.6337, 0.3551, 0.2005], ["H", 0.2908, 0.8091, 0.2611], ["H", 0.1005, 0.8521, 0.2473], ["H", 0.7272, 0.0088, 0.2491], ["H", 0.2198, 0.2409, 0.8429], ["H", 0.4654, 0.6508, 0.8209], ["H", 0.1456, 0.2128, 0.9012], ["H", 0.6608, 0.3035, 0.918]]}, "definitions": "The barrier for holes is the channel's valence edge less the insulator's, and that for electrons is the insulator's conduction edge less the channel's. By our own rule, the glass's valence edge passes over one filled level for every 20 anions, which in oxides usually puts it 0.2 to 0.7 eV under the highest, and with nitrogen can put it further. Its conduction edge passes over up to as many empty levels that are spread over fewer than ten atoms.", "run_times": ["r²SCAN and HSE06 on the channel in our DFT code, 2 runs (3 to 12 atoms): 8 to 30 s each on 16 vCPUs (AMD EPYC, Intel Xeon).", "melt, quench and vibrations of the glass with PET-MAD, 6 runs (97 atoms): 1,765 to 2,330 s each on 4 vCPUs (AMD EPYC).", "r²SCAN relaxation of the glass in our DFT code, 6 runs (97 atoms): 179 to 598 s each on 16 vCPUs (AMD EPYC).", "levels of the glass in our DFT code, once with HSE06 and twice with dielectric-dependent PBE0, 6 runs (97 atoms): 242 to 508 s each on 16 vCPUs (AMD EPYC, Intel Xeon).", "melt and quench of the film with PET-MAD, 16 runs (116 atoms): 1,036 to 2,234 s each on 4 vCPUs (AMD EPYC, Intel Xeon).", "relaxation of the sheet on the film with PET-MAD and D3, 16 runs (152 atoms): 264 to 747 s each on 4 vCPUs (AMD EPYC, Intel Xeon).", "r²SCAN+rVV10 relaxation of the stack in our DFT code, 16 runs (152 atoms): 82 to 581 s each on 16 vCPUs (AMD EPYC, Intel Xeon)."]}